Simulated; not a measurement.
{"formula": "SrSiN2", "space_group": "Cmce", "property": "refractive index and optical absorption", "method": {"name": "r²SCAN by independent particles, moved to HSE06's gap, without excitons, local fields, phonons or spin–orbit coupling", "program": "dft", "known_error": "In our tests on 54 crystals with direct gaps over 1.2 eV, it missed the refractive index measured below the gap by 3% on average, while Abbe numbers were about a quarter too high, and absorption near the edge was often only half the measured."}, "notes": ["The onsets share the error of HSE06's gap. In our tests on 150 semiconductors to which it gave 1 to 4 eV, HSE06 missed the measured gap by 0.3 eV on average, and was up to about 1 eV too narrow in ionic ones.", "Coordinates of k are in the reciprocal axes of the conventional cell.", "The remaining notes are on the crystal's structure and ground state.", "A measured crystal that otherwise matches it is reported with a distortion to a lower symmetry, which the calculated one lacks.", "The gap in r²SCAN is typically 20 to 30% too narrow, by our tests."], "values": {"refractive_index_at_long_wavelengths": 2.07, "electronic_permittivity": 4.28, "refractive_index_at_589_nm": 2.12, "refractive_index_at_589_nm_by_polarisation": {"along a": 2.11, "along b": 2.12, "along c": 2.12}, "birefringence_at_long_wavelengths": 0.015, "birefringence_at_589_nm": 0.014, "abbe_number": 31, "onset_of_direct_absorption_at_1_per_μm_eV": 4.54, "onset_above_band_gap_eV": 0.73, "onset_of_direct_absorption_at_10_per_μm_eV": 5.24, "direct_absorption_at_589_nm_per_μm": 0, "efficiency_of_an_ideal_solar_cell_0.5_μm_thick_by_direct_absorption_percent": 0.0}, "structure": {"cell": {"a": 5.497, "b": 11.045, "c": 7.234}, "sites": [["Sr", "8f", 0, 0.1694, 0.0677], ["Si", "8f", 0, 0.0549, 0.6412], ["N", "8e", 0.25, 0.387, 0.25], ["N", "8f", 0, 0.102, 0.4071]], "relaxed_in": "r²SCAN", "starting_structure": "a calculated one from the Open Quantum Materials Database"}, "measured": ["The measured optical gap is about 4.2 eV, at an unstated temperature, for the crystal whose published structure has space group P2_1/c (Duan et al., Chemistry of Materials, 2008).", "A measured optical gap includes the effect of vibrations, which usually narrow it, by as much as 1 eV in the widest gaps. The exciton's binding lowers it too, and only some calculations include that. It can lie above a calculated one where the gap is indirect or forbidden, or where it is read from a Tauc plot, which depends on the kind of transition that is assumed."], "ground_state": {"method": "r²SCAN", "program": "dft", "energy_above_hull_meV_per_atom": 0, "magnetic_order": "none"}, "notes_on_the_results": {"notes": ["Every transition is moved up by 0.73 eV, which makes the least direct gap 3.94 eV, as in HSE06. The band gap in HSE06 is 3.81 eV, and without phonons nothing is absorbed between the two.", "The transition across r²SCAN's least direct gap, at the zone-boundary point k = (0, 1, 0), is forbidden or nearly so: its Kane energy 2|p|²/m is under 0.01 eV. The first transition at that point whose mean Kane energy is 1 eV or more lies 1.63 eV higher.", "Direct absorption that is under 1 per μm, but can still matter in a thick piece, begins at the least direct gap of 3.94 eV.", "Some polarisation reaches 1 per μm at 4.48 eV, and at 4.91 eV all of them do, a spread of 0.43 eV. By axis, it is first reached at 4.48 eV along a, 4.91 eV along b and 4.54 eV along c.", "Up to 11 eV, the mean ε₂, smoothed by 0.1 eV, has a peak of 5.9 at 7.6 eV."]}, "run_times": {"this_property": ["HSE06 single point with band energies (16 atoms, 32 k-points, bands at 1 k-point): 30 s on 16 vCPUs (Intel Xeon).", "r²SCAN single point with independent-particle optics (16 atoms, 72 k-points, 36-point k-mesh for the optics, 116 bands, k·p interpolation between the k-points): 91 s on 4 vCPUs (Intel Xeon).", "r²SCAN single point with independent-particle optics (16 atoms, 72 k-points, 1 k-point for the optics, 46 empty bands): 25 s on 4 vCPUs (Intel Xeon).", "Together these used 16 vCPU-minutes."]}}